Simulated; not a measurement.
{"formula": "YBi2RuO8", "space_group": "Cmmm", "property": "band gap", "method": {"name": "HSE06, without phonons or spin–orbit coupling", "program": "dft", "known_error": "In our tests HSE06 left no gap in two magnets that are measured to have one of about 1 eV or more."}, "notes": ["The calculation keeps the crystal's symmetry, so it could miss a gap that needs orbitals or charges to order, or atoms to pair.", "Spin–orbit coupling, which is left out, can open a gap in a partly filled 4d or 5d shell.", "The remaining notes are on the crystal's structure and ground state.", "Without a U, r²SCAN can turn an insulating oxide or halide with moments into a metal.", "The magnetic orders were compared without spin–orbit coupling, which is strong on Ru, and can change which is lowest.", "r²SCAN can give a metal moments that are too large, or that the real one lacks, and can choose the wrong order."], "values": {"band_gap_eV": 0.0}, "structure": {"cell": {"a": 6.97, "b": 7.039, "c": 6.762}, "sites": [["Y", "2a", 0, 0, 0], ["Bi", "4l", 0, 0.5, 0.2575], ["Ru", "2d", 0, 0, 0.5], ["O", "4i", 0, 0.316, 0], ["O", "4j", 0, 0.2779, 0.5], ["O", "8o", 0.1843, 0, 0.2785]], "relaxed_in": "r²SCAN", "starting_structure": "a calculated one from the Alexandria database"}, "ground_state": {"method": "r²SCAN", "program": "dft", "energy_above_hull_meV_per_atom": 97, "band_gap_eV": 0.0, "band_gap_with_spin_orbit_eV": 0.0, "magnetic_order": "antiferromagnetic"}, "notes_on_the_results": {"notes": ["The remaining notes are on the crystal's structure and ground state.", "The crystal's relaxation began in space group P2/m with 12 atoms in the primitive cell, and ended within 0.03 Å of the higher symmetry of space group Cmmm."]}, "run_times": {"this_property": ["HSE06 single point with band energies (24 atoms, 54 k-points, bands at 9 k-points, spin-polarised): 92 s on 16 vCPUs (AMD EPYC).", "HSE06 single point with band energies (24 atoms, 54 k-points, bands at 9 k-points, spin-polarised): 66 s on 32 vCPUs (AMD EPYC).", "PBEsol+U single point, 6 runs (24 atoms, 8 k-points, spin-polarised): 8 to 11 s each on 4 vCPUs (AMD EPYC), summing to 57 s.", "PBEsol+U search for the lowest filling of the orbitals (24 atoms, 8 k-points, spin-polarised, light settings): 6 s on 4 vCPUs (AMD EPYC).", "Together these used 64 vCPU-minutes."]}}